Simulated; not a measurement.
{"formula": "CoU2O6", "space_group": "P321", "property": "phonon spectrum", "method": {"name": "harmonic phonons by finite displacements in r²SCAN+U", "program": "The DFT code for the forces and phonopy 4.13 for the interpolation, with our own scripts for the force constants and sums", "known_error": "In our tests of r²SCAN on magnetic insulators, mostly with a U, the highest optical frequency at Γ, without any longitudinal shift, was typically 1% from the measured one and at worst 35% (17 crystals), and the entropy, which lacks the spins' part, up to 22% too low (4)."}, "notes": ["The force constants are from frozen waves at 4 distinct wavevectors, on a superlattice that is at least 9 Å across.", "On a superlattice under 10 Å across the displacements may be off by 5% or more, since it has few of the long waves on which they rest.", "The sums over the modes are given whether or not the crystal survives to each temperature, and leave out anharmonicity, thermal expansion and the spins' part.", "The forces are those of its calculated ferrimagnetic order at 0 K.", "An instability between the calculated wavevectors could be missed, as could a weak one to a uniform strain.", "The Debye temperature is that of a Debye spectrum with the same mean frequency, and can lie far from the usual one, which rests on the sound waves.", "The dispersion's lines are in the reciprocal axes of the conventional cell, and run from Γ up to the wave that doubles the primitive cell. A point with * is interpolated, which is least sure for the lowest branches, and can make a real mode imaginary. At ζ = 0 the longitudinal modes have their shift for that direction. On a superlattice under 10 Å across, a low mode with * can be off by half or more, as one was in our test of HfVGe.", "The vibrations are calculated without spin–orbit coupling, which can shift them with such heavy atoms.", "The remaining notes are on the crystal's structure and ground state.", "The ground state's moments on uranium are the spins alone, without the orbital moments that spin–orbit coupling brings. The real moments on uranium, and their order, may be quite different, or they may vanish.", "In our tests on oxides, the gap in r²SCAN with a U missed measured ones by 0.5 eV on average, and was about as often too wide as too narrow.", "With spin–orbit coupling a gap in r²SCAN+U is usually too narrow, so it needn't be nearer the real one than the gap without.", "r²SCAN+U can choose the wrong magnetic order, or give one to a crystal that really has none."], "values": {"has_imaginary_modes": false, "highest_frequency_cm-1": 738, "optical_frequencies_at_gamma_cm-1": [74, 78, 92, 92, 100, 100, 114, 114, 114, 118, 118, 123, 134, 153, 153, 155, 173, 175, 191, 191, 197, 205, 205, 208, 208, 213, 228, 231, 231, 234, 234, 251, 251, 253, 253, 278, 281, 284, 289, 289, 291, 303, 303, 307, 307, 316, 316, 322, 322, 351, 364, 364, 369, 369, 372, 380, 381, 381, 384, 384, 394, 397, 416, 416, 418, 424, 424, 432, 446, 446, 512, 533, 536, 688, 688, 694, 694, 738], "frequencies_at_zone_boundary_cm-1": {"M": [46, 48, 62, 65, 73, 93, 93, 95, 105, 108, 114, 119, 131, 131, 137, 138, 144, 148, 149, 158, 158, 178, 184, 198, 206, 212, 213, 216, 220, 222, 233, 238, 238, 241, 243, 244, 265, 269, 273, 278, 282, 287, 292, 305, 306, 316, 323, 326, 326, 328, 332, 334, 339, 342, 343, 347, 356, 363, 370, 373, 380, 388, 399, 399, 401, 404, 410, 421, 434, 442, 453, 462, 519, 524, 533, 660, 662, 671, 711, 723, 724], "L": [64, 69, 76, 81, 83, 85, 99, 100, 102, 104, 112, 113, 126, 127, 130, 147, 147, 155, 156, 158, 158, 195, 196, 201, 202, 209, 212, 224, 227, 228, 233, 234, 235, 241, 249, 253, 254, 261, 264, 286, 292, 295, 295, 303, 310, 311, 314, 323, 323, 332, 335, 339, 340, 352, 357, 358, 363, 374, 377, 379, 384, 389, 390, 399, 400, 407, 413, 422, 433, 435, 437, 446, 515, 519, 530, 683, 688, 690, 697, 701, 703], "A": [65, 65, 75, 75, 86, 95, 98, 98, 108, 108, 114, 127, 127, 136, 136, 136, 138, 140, 155, 155, 162, 181, 181, 207, 207, 211, 211, 232, 232, 232, 235, 237, 237, 239, 239, 241, 241, 264, 264, 291, 291, 296, 296, 296, 300, 308, 308, 326, 326, 336, 341, 341, 345, 345, 358, 358, 358, 362, 368, 368, 372, 400, 400, 409, 409, 411, 418, 419, 419, 428, 464, 464, 499, 519, 526, 681, 681, 691, 691, 712, 714]}, "dispersion_cm-1": {"(ζ, 0, 0)": {"ζ = 0": [0, 0, 0, 74, 78, 92, 92, 100, 100, 114, 115, 115, 118, 118, 123, 134, 153, 153, 155, 173, 175, 191, 191, 197, 205, 205, 208, 211, 213, 228, 231, 232, 234, 237, 251, 251, 253, 258, 278, 281, 284, 289, 289, 291, 303, 303, 307, 310, 316, 316, 322, 322, 351, 364, 366, 369, 370, 372, 380, 381, 383, 384, 394, 397, 413, 416, 418, 424, 425, 432, 445, 446, 512, 533, 536, 637, 688, 688, 694, 695, 738], "ζ = 1/4*": [24, 33, 48, 67, 75, 91, 97, 100, 103, 105, 111, 114, 120, 130, 134, 135, 148, 151, 157, 164, 164, 184, 187, 199, 206, 208, 211, 212, 217, 226, 233, 235, 237, 238, 245, 247, 261, 266, 273, 279, 284, 287, 293, 298, 305, 306, 311, 317, 320, 321, 326, 328, 345, 349, 355, 364, 367, 369, 376, 377, 384, 389, 394, 400, 402, 408, 413, 422, 430, 438, 450, 456, 514, 530, 534, 645, 677, 678, 705, 707, 735], "ζ = 1/2": [46, 48, 62, 65, 73, 93, 93, 95, 105, 108, 114, 119, 131, 131, 137, 138, 144, 148, 149, 158, 158, 178, 184, 198, 206, 212, 213, 216, 220, 222, 233, 238, 238, 241, 243, 244, 265, 269, 273, 278, 282, 287, 292, 305, 306, 316, 323, 326, 326, 328, 332, 334, 339, 342, 343, 347, 356, 363, 370, 373, 380, 388, 399, 399, 401, 404, 410, 421, 434, 442, 453, 462, 519, 524, 533, 660, 662, 671, 711, 723, 724]}, "(ζ, ζ, 0)": {"ζ = 0": [0, 0, 0, 74, 78, 92, 92, 100, 100, 114, 115, 115, 118, 118, 123, 134, 153, 153, 155, 173, 175, 191, 191, 197, 205, 205, 208, 211, 213, 228, 231, 232, 234, 237, 251, 251, 253, 258, 278, 281, 284, 289, 289, 291, 303, 303, 307, 310, 316, 316, 322, 322, 351, 364, 366, 369, 370, 372, 380, 381, 383, 384, 394, 397, 413, 416, 418, 424, 425, 432, 445, 446, 512, 533, 536, 637, 688, 688, 694, 695, 738], "ζ = 1/3*": [56, 56, 56, 72, 72, 72, 100, 101, 101, 116, 116, 117, 133, 133, 135, 139, 140, 140, 154, 154, 155, 182, 182, 199, 207, 212, 212, 218, 218, 219, 235, 237, 237, 240, 244, 244, 265, 265, 272, 282, 282, 290, 302, 302, 306, 321, 321, 324, 325, 325, 327, 333, 342, 342, 351, 351, 355, 363, 363, 364, 385, 385, 397, 401, 401, 403, 408, 430, 430, 446, 460, 460, 522, 522, 531, 663, 663, 663, 720, 720, 721], "ζ = 1/2": [46, 48, 62, 65, 73, 93, 93, 95, 105, 108, 114, 119, 131, 131, 137, 138, 144, 148, 149, 158, 158, 178, 184, 198, 206, 212, 213, 216, 220, 222, 233, 238, 238, 241, 243, 244, 265, 269, 273, 278, 282, 287, 292, 305, 306, 316, 323, 326, 326, 328, 332, 334, 339, 342, 343, 347, 356, 363, 370, 373, 380, 388, 399, 399, 401, 404, 410, 421, 434, 442, 453, 462, 519, 524, 533, 660, 662, 671, 711, 723, 724]}, "(0, 0, ζ)": {"ζ = 0": [0, 0, 0, 74, 78, 92, 92, 100, 100, 115, 115, 115, 118, 118, 123, 134, 153, 153, 156, 175, 175, 191, 191, 197, 205, 205, 208, 208, 217, 231, 231, 234, 234, 234, 251, 251, 253, 253, 278, 282, 284, 289, 289, 291, 303, 303, 307, 307, 316, 316, 322, 322, 351, 364, 364, 369, 369, 372, 381, 381, 384, 384, 389, 394, 416, 416, 418, 425, 425, 432, 446, 446, 512, 530, 536, 680, 688, 688, 694, 694, 738], "ζ = 1/4*": [51, 52, 76, 79, 81, 82, 87, 87, 87, 116, 117, 123, 126, 130, 130, 136, 139, 147, 157, 169, 172, 179, 192, 196, 204, 206, 210, 215, 221, 225, 233, 237, 240, 245, 250, 253, 262, 263, 265, 267, 288, 289, 293, 300, 307, 308, 309, 319, 320, 324, 326, 328, 336, 341, 357, 362, 365, 369, 373, 378, 392, 392, 398, 398, 402, 410, 417, 424, 426, 438, 442, 471, 505, 526, 532, 681, 687, 688, 690, 697, 732], "ζ = 1/2": [65, 65, 75, 75, 86, 95, 98, 98, 108, 108, 114, 127, 127, 136, 136, 136, 138, 140, 155, 155, 162, 181, 181, 207, 207, 211, 211, 232, 232, 232, 235, 237, 237, 239, 239, 241, 241, 264, 264, 291, 291, 296, 296, 296, 300, 308, 308, 326, 326, 336, 341, 341, 345, 345, 358, 358, 358, 362, 368, 368, 372, 400, 400, 409, 409, 411, 418, 419, 419, 428, 464, 464, 499, 519, 526, 681, 681, 691, 691, 712, 714]}}, "density_of_states": {"bin_width_cm-1": 40, "percent_of_modes": [0, 5, 9, 10, 5, 12, 8, 10, 10, 9, 8, 3, 1, 2, 0, 0, 3, 4, 1]}, "mean_frequency_cm-1": 297, "mean_frequency_by_element_cm-1": {"Co": 194, "U": 145, "O": 365}, "debye_temperature_of_the_mean_frequency_K": 570, "widest_gap_cm-1": 101, "branch_groups": [{"branches": 72, "range_cm-1": [0, 472], "kinetic_energy_percent": {"O": 63, "U": 25, "Co": 12}}, {"branches": 3, "range_cm-1": [499, 536], "kinetic_energy_percent": {"O": 96}}, {"branches": 6, "range_cm-1": [637, 738], "kinetic_energy_percent": {"O": 98}}], "zero_point_energy_meV_per_atom": 55.3, "vibrational_free_energy_meV_per_atom": {"50 K": 55, "100 K": 53, "200 K": 42, "298 K": 23, "600 K": -75, "1000 K": -261}, "vibrational_entropy_J_per_K_mol_atoms": {"50 K": 1.6, "100 K": 5.8, "200 K": 15.1, "298 K": 22.6, "600 K": 38.3, "1000 K": 50.6}, "isochoric_heat_capacity_J_per_K_mol_atoms": {"50 K": 3.5, "100 K": 9.3, "200 K": 17.2, "298 K": 20.6, "600 K": 23.7, "1000 K": 24.5}, "isochoric_specific_heat_at_298_K_J_per_g_K": 0.294, "mean_on_site_force_constant_N_per_m": {"Co": 148, "U": 424, "O": 146}, "rms_displacement_along_one_axis_at_298_K_Å": {"Co": 0.078, "U": 0.06, "O": 0.089}, "rms_displacement_along_one_axis_at_0_K_Å": {"Co": 0.042, "U": 0.026, "O": 0.059}, "rms_displacement_by_axis_at_298_K_Å": {"Co": {"c": 0.089, "perpendicular to c": 0.071}, "U": {"c": 0.057, "perpendicular to c": 0.062}, "O": {"c": 0.09, "perpendicular to c": 0.088}}}, "structure": {"cell": {"a": 9.172, "c": 4.988}, "sites": [["Co", "1a", 0, 0, 0], ["Co", "2d", "1/3", "2/3", 0.4946], ["U", "3e", 0.354, 0, 0], ["U", "3f", 0.6882, 0, 0.5], ["O", "6g", 0.1109, 0.5673, 0.2643], ["O", "6g", 0.1007, 0.2236, 0.2238], ["O", "6g", 0.2181, 0.4441, 0.7257]], "relaxed_in": "r²SCAN+U (U = 2.3 eV on Co and 1 eV on uranium)", "starting_structure": "a calculated one from the Materials Project"}, "ground_state": {"method": "r²SCAN+U", "program": "dft", "energy_above_hull_meV_per_atom": 0, "magnetic_order": "ferrimagnetic"}, "notes_on_the_results": {"notes": ["The LO–TO splitting is from Born charges and ε∞ found by perturbation theory with PBEsol+U, on the crystal as relaxed in PBEsol+U, with a U of 3.32 eV on Co and 4 eV on uranium, so the longitudinal modes and the highest frequency are less sure than the rest.", "The optical frequencies at Γ are without the shift of the longitudinal modes, which takes none above the highest.", "The zone's boundary is listed only where a wave doubles the cell. The softest mode there has 79% of its kinetic energy on U and 13% on O, and moves the atoms mostly perpendicular to c."]}, "run_times": {"this_property": ["r²SCAN+U single point, 129 runs (spin-polarised): from 2.4 min (27 atoms, 96 k-points) to 55 min (54 atoms, 48 k-points) on 16 vCPUs, summing to 41 h.", "PBEsol+U single point, 2 runs (27 atoms, 36 k-points, spin-polarised): 2.2 to 2.5 min each on 4 vCPUs (Intel Xeon).", "PBEsol+U single point (27 atoms, 128 k-points, spin-polarised): 91 s on 16 vCPUs (Intel Xeon).", "PBEsol+U search for the lowest filling of the orbitals (27 atoms, 9 k-points, spin-polarised, light settings): 2.1 min on 4 vCPUs (Intel Xeon).", "PBEsol+U relaxation (27 atoms, 36 k-points, spin-polarised, 6 steps): 3.0 min on 16 vCPUs (Intel Xeon).", "PBEsol+U single point with band energies, 3 runs (27 atoms, 128 k-points, spin-polarised): from 94 s (bands at 41 k-points) to 2.4 min (bands at 15 k-points) on 16 vCPUs (Intel Xeon), summing to 5.9 min.", "PBEsol+U DFPT permittivity and Born charges with their ground state (27 atoms, 45 k-points, 96-point k-mesh for the field's response in a reduced basis, spin-polarised): 12 min on 16 vCPUs (Intel Xeon).", "phonopy, phonon spectrum and thermal properties from given force constants (27 atoms): 7 s on 4 vCPUs (AMD EPYC).", "phonopy, phonon density of states from given force constants (27 atoms): 3 s on 4 vCPUs (AMD EPYC).", "phonopy, phonon dispersion from given force constants (27 atoms): 3 s on 4 vCPUs (AMD EPYC).", "Together these used 665 vCPU-hours."]}}